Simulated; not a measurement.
{"formula": "AgPuO3", "space_group": "Pnma", "property": "relaxed structure and formation energy", "method": {"name": "r²SCAN", "program": "dft", "known_error": "On compounds of Pa to Cm in our tests, with or without rVV10, it missed over 50 measured formation enthalpies by 0.07 to 0.08 eV per atom and 147 volumes by 2.2% on average."}, "notes": ["The values with spin–orbit coupling rest on a further run, with no atom moved and the spins started along c. All the others leave it out. With Pa to Cm we haven't tested the coupling's effect on the formation energy against measurement, and it can differ much between functionals and between programs.", "The hull is built from a list of measured and predicted phases of these elements, in the same method. Most of those were relaxed by a learned potential and then loosely by DFT, which in a few left the potential's cell as it was.", "In our tests the cohesive energies of 22 transition metals missed by 0.4 eV per atom on average, and a compound carries its elements' errors in proportion.", "In our tests the cohesive energies of Th to Cm missed by up to 1 eV per atom.", "The density takes Pu's mass number as 244.", "A label such as O1 counts that element's sites, in the structure's order.", "The formation energy is relative to fcc Ag, distorted δ-Pu (not its usual form, antiferromagnetic in r²SCAN, unlike the real metal) and O₂ molecules.", "Our list of phases has no other structure of this formula, so none was compared.", "A partly filled 5f shell has several states in r²SCAN, and a calculation can end in one that is up to 0.1 eV per atom above the lowest, with another gap and another ranking of the magnetic orders.", "The moments on plutonium are the spins alone, without the orbital moment, which opposes the spin and is usually as large or larger. The real moments on plutonium, and their order, may be quite different, or they may vanish.", "Plutonium has no stable isotope, so this crystal is radioactive.", "r²SCAN can choose the wrong magnetic order, or give one to a crystal that really has none."], "caution": "Some of these results are doubtful; see the notes after them.", "values": {"formation_energy_eV_per_atom": -2.136, "energy_above_hull_meV_per_atom": 75, "cohesive_energy_eV_per_atom": 5.06, "band_gap_eV": 0.7, "gap_is_direct": true, "least_direct_gap_eV": 0.7, "density_g_per_cm3": 9.5, "volume_Å3_per_atom": 13.99, "magnetic_order": "ferromagnetic", "kind_of_order_is_decided_in_this_method": true, "net_moment_μB_per_formula_unit": 3.0, "formation_energy_with_spin_orbit_eV_per_atom": -2.202, "band_gap_with_spin_orbit_eV": 0.68, "dimensions_of_bonding": 3, "is_polar": false, "nearest_neighbours_Å": {"Pu–O": 2.07, "Ag–O": 2.26}, "neighbours": {"Ag": "5 O (1 at 2.26, 2 at 2.50 and 2 at 2.52 Å) [distorted AgO₅ square pyramid]", "Pu": "6 O (2 at 2.07, 2 at 2.15 and 2 at 2.20 Å) [PuO₆ octahedron]", "O1": "2 Pu at 2.15 Å and 1 Ag at 2.26 Å", "O2": "2 Pu at 2.07 and 2.20 Å (151° apart) and 2 Ag at 2.50 and 2.52 Å"}, "shortest_distances_of_other_pairs_Å": {"Ag–Pu": 3.43}, "lowest_mixture_of_other_formulas": [{"formula": "PuO2", "space_group": "Fm-3m", "share_of_atoms": 0.6, "formation_energy_eV_per_atom": -3.581, "structure_is_from": "the Materials Project"}, {"formula": "AgO", "space_group": "P2_1/c", "share_of_atoms": 0.4, "formation_energy_eV_per_atom": -0.156, "structure_is_from": "the Materials Project"}], "energy_above_that_mixture_meV_per_atom": 75}, "structure": {"cell": {"a": 6.02, "b": 8.161, "c": 5.694}, "sites": [["Ag", "4c", 0.001, 0.25, 0.4833], ["Pu", "4a", 0, 0, 0], ["O", "4c", 0.4875, 0.25, 0.6201], ["O", "8d", 0.2553, 0.5653, 0.7387]], "relaxed_in": "r²SCAN", "before_relaxation": {"source": "a calculated one from the Open Quantum Materials Database", "space_group": "Pnma", "cell": {"a": 5.99, "b": 8.343, "c": 5.67}, "sites": [["Ag", "4c", 0.0465, 0.25, 0.49], ["Pu", "4a", 0, 0, 0], ["O", "4c", 0.4709, 0.25, 0.6116], ["O", "8d", 0.18, 0.5574, 0.7058]]}}, "notes_on_the_results": {"notes": ["DFT reaches this structure both by itself and after a learned potential has taken the relaxation's first steps. No distortion of lower symmetry was looked for, except any that an order of spins or orbitals brings, so the crystal may be unstable against one.", "The crystal's relaxation moved far from the starting structure.", "Through its 5 O, Ag shares edges with 2 Ag and 2 Pu, and corners with 6 Pu. Through its 6 O, Pu shares edges with 2 Ag, and corners with 6 Ag and 6 Pu (Pu–O–Pu 143 to 151°).", "The band gap is direct, at Γ. Both edges of the gap belong to the majority spin. r²SCAN puts the filled 5f levels of plutonium too high and the empty ones too low, so the real gap may be much wider than r²SCAN's, as it was by 1.5 to 2 eV in our tests of three dioxides.", "Spin–orbit coupling changes the gap by at most a third, and on average narrows the direct gaps by under a third of the least one, so the bands are taken not to be inverted by it."]}, "run_times": {"relaxation_and_ground_state": ["The learned potential PET-OMat, first guess at the structure, which DFT may not use (20 atoms): 9 s on 4 vCPUs (Intel Xeon).", "r²SCAN single point, 6 runs (20 atoms): from 84 s to 2.5 min (both of those: 36 k-points, spin-polarised) on 4 vCPUs (Intel Xeon), summing to 12 min.", "r²SCAN single point, 36 runs (spin-polarised): from 31 s (20 atoms, 72 k-points, light settings) to 18 min (80 atoms, 16 k-points, light settings) on 16 vCPUs (Intel Xeon), summing to 1.9 h.", "r²SCAN relaxation, 7 runs (spin-polarised): from 87 s (20 atoms, 144 k-points, 2 steps) to 46 min (80 atoms, 48 k-points, 4 steps) on 16 vCPUs (Intel Xeon), summing to 75 min.", "r²SCAN single point with band energies, 3 runs (20 atoms, spin-polarised): from 41 s (54 k-points, bands at 19 k-points) to 3.4 min (192 k-points, bands at 115 k-points) on 16 vCPUs (Intel Xeon), summing to 5.6 min.", "r²SCAN+SOC single point with band energies, 2 runs (20 atoms, 54 k-points): 8.2 min (bands at 19 k-points) and 11 min (with a search for the band edges over many further k-points) on 16 vCPUs (Intel Xeon).", "Together these used 58 vCPU-hours."]}}